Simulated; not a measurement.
{"formula": "Ca2MgSnCl8", "space_group": "P2/m", "property": "Mössbauer parameters", "of": {"nucleus": "119Sn"}, "method": {"name": "r²SCAN+rVV10", "program": "dft", "known_error": "In our tests its isomer shifts missed 27 measured ones by 0.12 mm/s on average, and its splittings were typically a quarter off, and too large for tin(II)."}, "notes": ["The parameters are for atoms at rest. Velocities are for the γ ray of 23.87 keV. The splitting has the sign of eQVzz, for the excited level's tabulated quadrupole moment Q of −132 mb (Stone, IAEA, INDC(NDS)-0833, 2021).", "The isomer shift is against CaSnO₃ or SnO₂, from the density at the nucleus by a straight line that is fitted to the measured shifts of 27 sites. How well it ranks similar crystals hasn't been tested.", "Spin–orbit coupling is left out, which can move the gradients at and beside Sn. In our tests it moved some heavy elements' by next to nothing, and Bi's in Bi₂Se₃ by over half.", "The remaining notes are on the crystal's structure and ground state.", "The gap of a halide in r²SCAN+rVV10 is typically 25 to 35% too narrow, by our tests."], "structure": {"cell": {"a": 6.079, "b": 8.176, "c": 6.373, "beta": 90.18}, "sites": [["Ca", "2i", 0, 0.2397, 0], ["Mg", "1g", 0.5, 0, 0.5], ["Sn", "1h", 0.5, 0.5, 0.5], ["Cl", "2m", 0.2511, 0, 0.824], ["Cl", "2n", 0.2349, 0.5, 0.8565], ["Cl", "4o", 0.2681, 0.223, 0.345]], "relaxed_in": "r²SCAN+rVV10", "starting_structure": "a calculated one from the Alexandria database"}, "values": {"sites": {"Sn": {"isomer_shift_mm_per_s": 4.41, "quadrupole_splitting_mm_per_s": -0.32, "Vzz_1e21_V_per_m2": 3.78, "asymmetry": 0.26, "Vzz_axis": "at 89° to its shortest bond (to Cl)"}}}, "ground_state": {"method": "r²SCAN+rVV10", "program": "dft", "energy_above_hull_meV_per_atom": 39, "magnetic_order": "none"}, "notes_on_the_results": {"notes": ["By Löwdin's projections, Sn's valence shell holds 1.96 s and 1.27 p electrons, of which the p orbital along the axis of Vzz holds 0.39 electrons, and the two across it 0.44 each on average. These counts move charge from anions to cations, so they compare only between sites with like neighbours, and to about 0.03 electron. In our tests an imbalance of under 0.2 electron followed the gradient poorly. In a few test crystals an s electron was worth about +3.6 mm/s of shift, and a p electron −0.4."]}, "run_times": {"this_property": ["r²SCAN+rVV10 single point with electric field gradients (12 atoms, 108 k-points): 9 s on 16 vCPUs (Intel Xeon).", "r²SCAN+rVV10 single point (12 atoms, 108 k-points): 6 s on 16 vCPUs (AMD EPYC).", "Together these used 4.0 vCPU-minutes."]}}